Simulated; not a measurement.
{"formula": "GaAmTeO6", "space_group": "P-31c", "property": "Bader charges", "method": {"name": "r²SCAN, with Bader's analysis of the density", "program": "our DFT code", "known_error": "In our tests on over 100 crystals, our DFT code's and VASP's mean charges of an element differed by 0.01 e in the median, and by about 0.3 e at most, in perchlorates, where our DFT code's match a calculation with all the electrons."}, "notes": ["A Bader charge is not an oxidation state: in a salt it's usually smaller, and in an alloy it also counts how the atoms share the space.", "Our own script averages the atoms' charges, and gives any maximum of the density on a bond between two like atoms of a non-metal or metalloid to those atoms.", "The values leave out spin–orbit coupling.", "The remaining notes are on the crystal's structure and ground state.", "Nearly all the compounds of Am from which the hull is built are copies of like elements' compounds, so a missing competing phase is likelier than usual.", "A partly filled 5f shell has several states in r²SCAN, and a calculation can end in one that is up to 0.1 eV per atom above the lowest, with another gap and another ranking of the magnetic orders. In our tests against measurement, r²SCAN bound trivalent americium too weakly, by about 0.8 eV for each Am atom, and tetravalent by 0.4. So it can make americium divalent where it really isn't.", "The ground state's moments on americium are the spins alone, without the orbital moments that spin–orbit coupling brings. In trivalent americium, the usual kind, the orbital moment cancels the spin, so americium may really have no moment.", "r²SCAN puts the filled 5f levels of americium too high and the empty ones too low, so the real gap may be much wider than r²SCAN's, as it was by 1.5 to 2 eV in our tests of three dioxides.", "With spin–orbit coupling a gap in r²SCAN is usually too narrow, so it needn't be nearer the real one than the gap without.", "r²SCAN can choose the wrong magnetic order, or give one to a crystal that really has none."], "caution": "The crystal's structure or ground state is in some doubt; see the notes after the results.", "structure": {"cell": {"a": 5.135, "c": 10.201}, "sites": [["Ga", "2c", "1/3", "2/3", 0.25], ["Am", "2b", 0, 0, 0], ["Te", "2d", "2/3", "1/3", 0.25], ["O", "12i", 0.008, 0.3724, 0.6438]], "relaxed_in": "r²SCAN", "starting_structure": "a guess, made by putting other elements into another crystal's structure, with its cell estimated from like compounds, by learned potentials and a fit to DFT's volumes"}, "values": {"mean_charges_e": {"Ga": 2.02, "Am": 2.26, "Te": 3.43, "O": -1.28}, "mean_basin_volumes_Å3": {"Ga": 6.9, "Am": 18.4, "Te": 8.4, "O": 13.8}}, "ground_state": {"method": "r²SCAN", "program": "our DFT code", "energy_above_hull_meV_per_atom": 0, "magnetic_order": "ferromagnetic", "kind_of_order_is_decided_in_this_method": false}, "notes_on_the_results": {"notes": ["The remaining notes are on the crystal's structure and ground state.", "The magnetic order is undecided, since the lowest states are too close to rank with confidence.", "A distortion to a lower symmetry strains the crystal by up to 1.0% and shifts atoms by up to 0.02 Å, which is averaged out in the structure that is given."]}, "run_times": {"this_property": ["Our DFT code, r²SCAN single point with Bader charges (18 atoms, 180 k-points, spin-polarised): 69 s on 16 vCPUs (Intel Xeon)."]}}